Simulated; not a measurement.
{"formula": "Sr2Ti3O8", "space_group": "C2/m", "property": "point defect", "of": {"defect": "F on O's site", "site": ["O", "8j", 0.0961, 0.2176, 0.8861]}, "method": {"name": "r²SCAN supercell at one k-point, searched from several starting structures in PBEsol, corrected for its size, and set against HSE06's band edges", "program": "VASP 6.6.1, with our DFT code for the band edges and the permittivity, and pydefect 0.10.1 for the correction", "known_error": "Twenty donors' levels were 0.15 eV from measured ones on average, but the seven deeper than 0.1 eV were 0.4 off and the worst 1.4; formation energies were 0.5 eV off for Schottky and Frenkel pairs, nearly all in halides, and a like calculation of neutral oxygen vacancies was 0.8 eV off."}, "notes": ["Only the nearest neighbours are listed, so longer bonds may be left out. In such a compound of Ti, HSE06's gap may be too wide as well as too narrow, and the levels' depths err with it. The edges' error also passes into the formation energies of charged states, and of those with a shallow or localised carrier.", "The remaining notes are on the crystal's structure and ground state.", "In a wide-gap oxide of Ti, V, Nb, Ta, Mo or W, the gap in r²SCAN is typically 0 to 15% below the measured edge of absorption, by our tests."], "caution": "Some of these results are doubtful; see the notes after them.", "structure": {"cell": {"a": 11.724, "b": 6.137, "c": 5.12, "beta": 110.07}, "sites": [["Sr", "4i", 0.2758, 0, 0.832], ["Ti", "2a", 0, 0, 0], ["Ti", "4h", 0, 0.2652, 0.5], ["O", "4i", 0.0947, 0, 0.3994], ["O", "4i", 0.3988, 0, 0.5316], ["O", "8j", 0.0961, 0.2176, 0.8861]], "relaxed_in": "r²SCAN", "starting_structure": "a calculated one, made by putting other elements into a structure from the Materials Project or the Crystallography Open Database and relaxing it with the learned potential PET-OMat"}, "values": {"host_band_gap_eV": 4.49, "stable_charges": [1], "further_charges_may_be_stable": true, "transition_levels": [], "formation_energy_with_fermi_level_at_valence_band_top_eV": {"+1": -3.59}, "formation_energy_with_fermi_level_in_mid_gap_eV": -1.34, "growth_for_these_energies": {"favours_the_defect": "most", "chemical_potentials_from_elements_at_0_K_eV": {"F": -4.7, "O": -3.96}, "in_equilibrium_with": ["the phases into which the crystal would decompose, in its place", "solid SrTiO₃ from the Materials Project", "solid SrF₂ from the Materials Project", "solid SrTi₁₁O₂₀ from the Materials Project"]}}, "ground_state": {"method": "r²SCAN", "program": "our DFT code", "energy_above_hull_meV_per_atom": 46, "magnetic_order": "none"}, "notes_on_the_results": {"notes": ["Charges from +1 to −1 were calculated, in a supercell of 65 atoms whose images lie 9.5 Å apart. There, at one mean-value k-point, away from Γ, VASP relaxed ten defect structures with PBEsol, and then, with r²SCAN, the best at each charge that the defect held. A relaxation stops, often at its first step in the second functional, once it is predicted to gain under 4 meV more in the first or 8 meV in the second, and that gain is counted. One that runs out of steps may have up to 50 meV left. The size correction (after Kumagai and Oba) uses a static permittivity of 11 to 181 by axis. Of three sites it is on the one that is lowest at a charge of +1, by 0.15 and 0.16 eV in PBEsol. Its other charges were started only there, and on another site its levels may differ.", "Aligned by the mean electrostatic potential, HSE06's valence-band top lies 0.70 eV below r²SCAN's, and its conduction-band bottom 0.58 eV above r²SCAN's, whose gap is 3.22 eV with the supercell's settings. Unless it is said below, a deep level stays put while those edges move, so its depth changes by that edge's shift.", "It isn't known whether the defect can turn negative.", "At a charge of +1, it has 2 Ti at 2.18 to 2.21 Å, 2 Sr at 2.39 to 2.55 Å and 2 O at 2.60 to 2.65 Å, where O had 2 Ti at 1.93 to 1.96 Å, 2 Sr at 2.42 to 2.59 Å and 2 O at 2.58 to 2.67 Å. At a charge of 0 the defect has the localised electron. 74% of its orbital is on one Ti, with 10% on another Ti nearby. The first Ti's 6 bonds to O, of 1.89 to 2.20 Å, lengthen by between 0.02 and 0.11 Å.", "These energies put the crystal 46 meV per atom above its competing phases of other formulas, so it is taken as level with them, which narrows the chemical potentials' range or fixes them.", "The following capture's numbers are only for information, and aren't settled, since the energy of one of its two charges isn't. At a charge of 0 the defect can capture a hole from the valence-band top, which frees 3.77 eV. The atoms then move, by 1.5 amu^½ Å in mass-weighted distance, and give 0.97 eV to phonons, so the emission peaks at 2.80 eV. Of that relaxation, 0.39 eV is the correction for the cell's size, mostly for the ions' polarisation beyond it. The motion and its forces are only those within the cell. By the forces that set off that motion, the phonons' mean energy is 71 meV, and so the Huang–Rhys factor is 14. That makes the band 0.62 eV wide at half its height in the cold, and 0.66 eV at 300 K. The two states' parabolas cross 2.0 eV up, which is the classical barrier to capture without light. Any error in HSE06's gap passes into these energies.", "At a charge of −1 the extra electrons spread widely from each of the search's usual starting structures that settled in PBEsol, whose conduction band lies too low. A DX centre isn't ruled out.", "An electron traps itself beside it by 0.72 eV, and in the perfect crystal by 0.63 eV, so the defect hardly binds it, and the energy and levels at a charge of 0 aren't counted.", "These numbers aren't settled, and are only for information. With the Fermi level at the valence-band top, the formation energy came out at 0.18 eV at a charge of 0. A localised carrier's energy is from an orbital of the distorted cell without it, and moves with its band edge from r²SCAN to HSE06. Counted from the valence-band top, the runs put the level (+1/0) at 3.77 eV.", "F₂ and O₂ are taken as no richer than at 1000 K and 1 bar, and all else is at 0 K. With the Fermi level less than 3.59 eV above the valence-band top its energy is below zero, so it would form until it had pushed the Fermi level back."]}, "run_times": {"this_property": ["Our DFT code, r²SCAN single point (13 atoms, 60 k-points): 4 s on 4 vCPUs (AMD EPYC).", "Our DFT code, HSE06 single point with band energies (13 atoms, 30 k-points, bands at 10 k-points): 75 s on 16 vCPUs (AMD EPYC).", "Our DFT code, r²SCAN single point with band energies (13 atoms, 135 k-points, bands at 4 k-points): 9 s on 4 vCPUs (AMD EPYC).", "Our DFT code, r²SCAN DFPT Γ-point phonons, permittivity and Born charges with their ground state (13 atoms, 60 k-points, further k-points of its own for the field's response): 26 s on 16 vCPUs (AMD EPYC).", "Our DFT code, r²SCAN DFPT Γ-point phonons with their ground state (13 atoms, 216 k-points): 36 s on 16 vCPUs (AMD EPYC).", "pydefect, finite-size charge corrections, 15 runs: 2 to 4 s each on 4 vCPUs (AMD EPYC), summing to 41 s.", "Its runs, timed or not, include those on the perfect crystal, and any on an element, but not those behind its hull of competing phases."]}}